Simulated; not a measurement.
{"formula": "Sr2AgF8", "space_group": "Immm", "property": "magnetic ordering temperature, exchange couplings and magnons", "method": {"name": "r²SCAN linear response, with a classical Monte Carlo", "program": "The DFT code and UppASD 6.0.2", "known_error": "Our tests had too few crystals with such spins to give its error."}, "notes": ["The spins are turned slightly, with all the electrons free to relax, and the energy is mapped on E = −Σ J e·e over pairs of unit vectors, so a positive J favours parallel spins.", "The response is on a k-mesh of 72 points, with 232 empty bands and a smearing of 0.05 eV.", "The Curie–Weiss temperature is much rougher than an ordering temperature, and can have the wrong sign where couplings compete.", "With the same couplings, quantum spins S would have mean-field and Curie–Weiss temperatures (S + 1)/S times as large as these classical ones.", "An element's sites are numbered as they come in the structure.", "The remaining notes are on the crystal's structure and ground state.", "Where the moments lie on non-metals, the gap in r²SCAN can be far narrower than a hybrid functional's.", "r²SCAN can choose the wrong magnetic order, or give one to a crystal that really has none."], "caution": "Some of these results are doubtful; see the notes after them.", "values": {"neel_temperature_K": null}, "structure": {"cell": {"a": 4.442, "b": 5.129, "c": 12.724}, "sites": [["Ag", "2a", 0, 0, 0], ["Sr", "4i", 0, 0, 0.3171], ["F", "4h", 0, 0.1942, 0.5], ["F", "4j", 0.5, 0, 0.2148], ["F", "8l", 0, 0.2471, 0.1154]], "relaxed_in": "r²SCAN", "starting_structure": "a calculated one from the Alexandria database"}, "ground_state": {"method": "r²SCAN", "program": "dft", "energy_above_hull_meV_per_atom": 32, "magnetic_order": "antiferromagnetic"}, "notes_on_the_results": {"notes": ["None of the figures below is given as a value, since its spins lie on molecules or small clusters, whose atoms turn together, and the model takes each atom for a spin of its own.", "In this calculation it is an insulator. Its spins are F1 0.49 μB, with what they induce around them.", "The chief couplings in meV, each with the first atom's number of such neighbours and how their spins lie: F1–F1 +322.2 (1 at 1.99 Å, parallel), +3.1 (1 at 3.14 Å, parallel), −0.7 (2 at 4.87 Å, opposed).", "All of one atom's couplings add up to: F1 +326 meV. In such a sum each counts as positive where it favours this order. The model fades them out between 7 and 14 Å, and each sum is of the faded ones, though the chief couplings are given whole. In the model, parallel spins lie 2.0 meV per spin above this order, with the structure held.", "In the model this order is stable against every small turn, so no spiral, canting or other order lies lower.", "In a classical Monte Carlo (UppASD) it is disordered even at a twenty-fifth of the 1260 K of mean field, so no ordering temperature or magnons are given. Its couplings of over a twentieth of the strongest join the spins only into small groups. The Curie–Weiss temperature is +1240 K for these classical spins."]}, "run_times": {"this_property": ["r²SCAN single point (22 atoms, 60 k-points, spin-polarised, light settings): 11 s on 16 vCPUs (AMD EPYC).", "r²SCAN single point with exchange couplings (22 atoms, 72 k-points, spin-polarised): 3.7 min on 16 vCPUs (AMD EPYC).", "UppASD, classical Heisenberg Monte Carlo temperature scan with the model's ground state and spin waves (4 spins and 320 couplings per cell, supercells of some thousands of spins): 8 s on 16 vCPUs (AMD EPYC).", "Together these used 64 vCPU-minutes."]}}